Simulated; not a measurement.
{"material": "NbO on 3C-SiC(110)", "family": "contacts to silicon carbide", "design": {"semiconductor": "3C-SiC", "face": "(110)", "contact": "NbO"}, "name": "NbO on 3C-SiC(110)", "semiconductor": "3C-SiC", "semiconductor_face": "(110)", "contact": "NbO", "contact_structure": "relaxed from COD 1010410", "contact_space_group": "Pm-3m", "spin": "none, so any magnetic order is left out", "terminating_element": null, "segregated_element": null, "method": "Periodic cells of alternating semiconductor and contact, each with two interfaces and its own orientation of the contact, which takes the strain. The learned potential PET-MAD chose each cell's endings and arrangement. Our DFT code then relaxed all but the semiconductor's middle in r²SCAN (PAW, 480 eV). A barrier joins r²SCAN's Fermi level to the bulk's HSE06 band edges through the electrostatic potential in that middle, with spin–orbit coupling in the valence edge. It and the interface energy are means of the cell's two interfaces. The interface energy is against the bulk semiconductor and the strained contact, whose strain energy is the learned potential's, at the chemical potentials given, which are in the middle of any range that is left free, and against the pure element for any added atoms. That with no reservoir has each cell at the potentials that favour it least, of those that the two crystals allow. A relaxation has settled once its forces are under 0.12 eV/Å and the next step promises under 0.03 eV, or once they are under 0.35 eV/Å and two steps have gained under 0.03 eV.", "check_against_measurements": {"summary": "This method failed its comparison with measurements on such contacts. Against 8 published barriers of cleanly laid or reacted contacts on bare 6H-SiC, it was 0.39 eV off (root mean square), and 0.18 eV too high on average. Seven more, on oxygen-covered 3C-SiC, were 0.71 eV too low. Over all 15, the difference between two contacts was 0.51 eV off, which is worse than the 0.41 eV of predicting none, and had the right sign in only 12 of 23 pairs that differ by 0.2 eV or more. Most compounds, and interface energies, are unchecked. The calculated gaps are 0.11 to 0.14 eV under the measured ones in Hara's thesis (Kyoto University). So these values are this method's, and aren't known to be a real contact's.", "properties": {}}, "notes": ["every interface is clean and at 0 K; the search lets the outer 3 to 4 Å of each crystal mix, which for a reactive metal can take up most or all of the contact, as that may be only 11 Å thick", "the search is short and can miss the lowest arrangement, and the barriers have no image lowering or band bending", "the k-mesh is shifted to leave out the zone's centre, so states at a band's very edge aren't sampled; a negative barrier means that the Fermi level lies in the band, and its size is rough", "VASP supplied the band edges' small steps from the k-mesh to the true extrema, and the spin–orbit shift"], "electron_barrier_eV": 0.66, "hole_barrier_eV": 1.56, "hse06_band_gap_eV": 2.22, "interface_energy_J_per_m2": 0.37, "interface_energy_with_no_reservoir_J_per_m2": 2.55, "values_are": "means over the cells", "cells_without_a_result": 0, "barrier_standard_error_eV": 0.23, "barrier_standard_error_is": "from the difference between a cell's two interfaces", "chemical_potentials_against_the_elements_eV": {"Si": -0.36, "C": -0.36, "Nb": -2.22, "O": -2.22}, "cells": [{"contact_face": "(100)", "contact_strains_percent": [3.2, -2.7], "area_angstrom2": 53.6, "formula": "C55Nb32O40Si56", "electron_barrier_eV": 0.51, "hole_barrier_eV": 1.72, "interface_energy_J_per_m2": 0.41, "k_mesh": [6, 4, 1], "largest_force_eV_per_angstrom": 0.151, "relaxation_settled": true, "thickest_mixed_layer_angstrom": 0.6, "contact_atoms": 72, "contact_atoms_over_3.6_angstrom_from_the_semiconductors": 54, "structure_from_the_learned_potential": {"lattice_angstrom": [[-6.157, 0.0, 0.0], [-3.079, -8.707, 0.0], [2.844, -0.303, 38.407]], "species": ["O", "Nb", "Nb", "Nb", "Nb", "O", "O", "O", "Nb", "Nb", "O", "O", "O", "O", "Nb", "Nb", "O", "O", "Nb", "Si", "Si", "C", "C", "C", "Si", "Si", "O", "C", "C", "Si", "Si", "Si", "Si", "C", "C", "Si", "Si", "C", "C", "C", "C", "Si", "Si", "Si", "C", "Si", "C", "Si", "C", "Si", "C", "Si", "C", "Si", "C", "Si", "C", "Si", "C", "Si", "C", "Si", "C", "Si", "C", "Si", "C", "Si", "C", "Si", "C", "Si", "C", "Si", "C", "Si", "C", "Si", "C", "Si", "C", "Si", "C", "Si", "C", "Si", "C", "Si", "C", "Si", "C", "Si", "C", "Si", "C", "Si", "C", "Si", "C", "Si", "C", "Si", "C", "Si", "C", "Si", "C", "Si", "C", "C", "Si", "Si", "Si", "C", "C", "C", "Si", "Si", "C", "Si", "C", "C", "Si", "Si", "C", "C", "Si", "Si", "C", "C", "Si", "O", "O", "O", "O", "O", "Nb", "Nb", "O", "Nb", "O", "O", "O", "Nb", "O", "Nb", "O", "Nb", "Nb", "Nb", "Nb", "Nb", "Nb", "O", "O", "O", "O", "O", "O", "O", "O", "O", "Nb", "Nb", "Nb", "Nb", "Nb", "Nb", "Nb", "Nb", "Nb", "O", "O", "O", "O", "O", "O", "O", "O", "O", "Nb", "Nb", "Nb"], "cartesian_positions_angstrom": [[-7.694, -5.161, -14.394], [-3.214, -6.515, -14.36], [-6.01, -6.514, -14.362], [-2.986, -3.615, -14.269], [-6.237, -3.618, -14.265], [-4.612, -8.06, -14.181], [-7.691, -8.073, -14.336], [-4.615, -2.233, -14.063], [-6.276, -0.891, -13.982], [-2.951, -0.889, -13.983], [-2.963, -6.602, -12.396], [-6.264, -6.608, -12.398], [-2.98, -3.976, -12.28], [-6.249, -3.977, -12.276], [-1.538, -2.38, -12.069], [-4.62, -5.611, -11.763], [-2.951, -0.819, -11.712], [-6.284, -0.821, -11.705], [-7.693, -5.471, -11.558], [-6.144, -8.537, -10.279], [-3.092, -8.538, -10.276], [-4.618, -7.455, -10.153], [-7.697, -7.483, -10.118], [-1.538, -3.438, -9.987], [-6.085, -4.458, -9.786], [-3.148, -4.457, -9.787], [-4.617, -3.335, -9.68], [-3.07, -1.064, -8.653], [-6.167, -1.064, -8.651], [-1.54, -2.19, -8.566], [-7.697, -6.555, -8.485], [-4.618, -6.577, -8.482], [-4.618, -2.084, -8.449], [-6.136, -5.49, -8.302], [-3.1, -5.49, -8.304], [-3.074, -0.02, -6.992], [-0.005, -0.02, -6.991], [-1.539, -3.235, -6.944], [-7.697, -7.655, -6.949], [-4.618, -7.663, -6.949], [-4.618, -3.22, -6.923], [-6.157, -4.335, -6.865], [-3.078, -4.335, -6.866], [-7.696, -6.55, -5.397], [-6.157, -1.082, -5.414], [-4.618, -6.551, -5.398], [-3.079, -1.082, -5.415], [-4.618, -2.156, -5.375], [-6.157, -5.451, -5.367], [-1.539, -2.162, -5.393], [-3.079, -5.451, -5.367], [-6.157, -4.354, -3.848], [-7.696, -7.619, -3.848], [-3.079, -4.354, -3.848], [-4.618, -7.619, -3.848], [-3.079, 0.0, -3.848], [-4.618, -3.265, -3.848], [0.0, 0.0, -3.848], [-1.539, -3.265, -3.848], [-4.618, -2.177, -2.309], [-6.157, -5.442, -2.309], [-1.539, -2.177, -2.309], [-3.079, -5.442, -2.309], [-4.618, -6.531, -2.309], [-3.079, -1.088, -2.309], [-7.696, -6.531, -2.309], [-6.157, -1.088, -2.309], [-3.079, 0.0, -0.77], [-4.618, -3.265, -0.77], [0.0, 0.0, -0.77], [-1.539, -3.265, -0.77], [-3.079, -4.354, -0.77], [-4.618, -7.619, -0.77], [-6.157, -4.354, -0.77], [-7.696, -7.619, -0.77], [-4.618, -6.531, 0.77], [-3.079, -1.088, 0.77], [-7.696, -6.531, 0.77], [-6.157, -1.088, 0.77], [-1.539, -2.177, 0.77], [-3.079, -5.442, 0.77], [-4.618, -2.177, 0.77], [-6.157, -5.442, 0.77], [-3.079, -4.354, 2.309], [-4.618, -7.619, 2.309], [-6.157, -4.354, 2.309], [-7.696, -7.619, 2.309], [0.0, 0.0, 2.309], [-1.539, -3.265, 2.309], [-3.079, 0.0, 2.309], [-4.618, -3.265, 2.309], [-1.539, -2.177, 3.848], [-3.079, -5.442, 3.848], [-4.618, -2.177, 3.848], [-6.157, -5.442, 3.848], [-7.696, -6.531, 3.848], [-6.157, -1.088, 3.848], [-4.618, -6.531, 3.848], [-3.079, -1.088, 3.848], [-0.002, -0.004, 5.381], [-1.538, -3.272, 5.398], [-3.076, -0.005, 5.385], [-4.619, -3.268, 5.395], [-6.156, -4.353, 5.388], [-7.698, -7.621, 5.378], [-3.081, -4.354, 5.401], [-4.617, -7.614, 5.398], [-7.698, -6.521, 6.898], [-3.07, -1.101, 6.908], [-6.157, -1.104, 6.915], [-4.623, -6.52, 6.939], [-1.541, -2.191, 6.94], [-4.609, -2.192, 6.94], [-6.166, -5.439, 6.93], [-3.08, -5.432, 6.968], [-7.687, -7.645, 8.386], [-3.082, -8.675, 8.403], [-3.097, -0.028, 8.468], [-4.619, -7.601, 8.485], [-6.157, -4.379, 8.492], [-4.636, -3.303, 8.503], [-1.533, -3.267, 8.547], [-3.07, -4.346, 8.537], [-7.636, -6.621, 9.896], [-3.202, -1.097, 9.905], [-6.194, -1.045, 9.91], [-1.667, -1.959, 9.954], [-4.64, -2.137, 9.989], [-6.154, -5.522, 10.029], [-2.984, -5.545, 10.06], [-4.608, -6.545, 10.062], [-7.764, -7.528, 11.302], [-2.47, -5.007, 11.355], [-4.535, -7.617, 11.369], [-4.927, -3.008, 11.412], [-1.534, -2.551, 11.5], [-6.743, -4.159, 11.606], [-6.027, -0.06, 11.679], [-6.292, -0.987, 13.461], [-8.047, -5.469, 13.526], [-3.309, -1.022, 13.574], [-6.28, -4.069, 13.561], [-3.345, -6.875, 13.602], [-4.99, -8.194, 13.605], [-6.487, -6.846, 13.612], [-4.681, -2.54, 13.633], [-3.257, -3.957, 13.654], [-6.293, -3.889, 15.628], [-3.359, -1.076, 15.648], [-3.431, -6.935, 15.645], [-6.332, -6.904, 15.657], [-3.352, -3.898, 15.685], [-6.326, -1.089, 15.572], [-4.844, -5.405, 15.764], [-1.756, -2.488, 15.708], [-7.941, -8.295, 15.73], [-6.403, -3.945, 17.766], [-3.321, -1.051, 17.835], [-3.301, -6.864, 17.785], [-6.412, -6.867, 17.789], [-3.316, -3.951, 17.822], [-6.397, -1.056, 17.786], [-7.93, -5.391, 17.901], [-4.861, -2.494, 17.721], [-4.846, -8.324, 17.886], [-6.456, -4.0, 19.898], [-3.229, -0.994, 19.959], [-3.354, -6.884, 19.884], [-6.347, -6.882, 19.886], [-3.234, -4.008, 19.916], [-6.463, -0.998, 19.946], [-4.851, -5.377, 19.91], [-1.769, -2.501, 19.937], [-7.931, -8.321, 19.933], [-6.397, -3.912, 22.002], [-3.306, -1.026, 22.154], [-3.306, -6.852, 21.959], [-6.388, -6.853, 21.961], [-3.303, -3.916, 22.018], [-6.392, -1.03, 22.141], [-7.923, -5.393, 22.017], [-4.847, -2.435, 22.23], [-4.846, -8.346, 21.854]]}, "structure_relaxed_in_r2scan": {"lattice_angstrom": [[-6.157, 0.0, 0.0], [-3.079, -8.707, 0.0], [2.863, -0.316, 38.359]], "species": ["O", "Nb", "Nb", "Nb", "Nb", "O", "O", "O", "Nb", "Nb", "O", "O", "O", "O", "Nb", "Nb", "O", "O", "Nb", "Si", "Si", "C", "C", "C", "Si", "Si", "O", "C", "C", "Si", "Si", "Si", "Si", "C", "C", "Si", "Si", "C", "C", "C", "C", "Si", "Si", "Si", "C", "Si", "C", "Si", "C", "Si", "C", "Si", "C", "Si", "C", "Si", "C", "Si", "C", "Si", "C", "Si", "C", "Si", "C", "Si", "C", "Si", "C", "Si", "C", "Si", "C", "Si", "C", "Si", "C", "Si", "C", "Si", "C", "Si", "C", "Si", "C", "Si", "C", "Si", "C", "Si", "C", "Si", "C", "Si", "C", "Si", "C", "Si", "C", "Si", "C", "Si", "C", "Si", "C", "Si", "C", "Si", "C", "C", "Si", "Si", "Si", "C", "C", "C", "Si", "Si", "C", "Si", "C", "C", "Si", "Si", "C", "C", "Si", "Si", "C", "C", "Si", "O", "O", "O", "O", "O", "Nb", "Nb", "O", "Nb", "O", "O", "O", "Nb", "O", "Nb", "O", "Nb", "Nb", "Nb", "Nb", "Nb", "Nb", "O", "O", "O", "O", "O", "O", "O", "O", "O", "Nb", "Nb", "Nb", "Nb", "Nb", "Nb", "Nb", "Nb", "Nb", "O", "O", "O", "O", "O", "O", "O", "O", "O", "Nb", "Nb", "Nb"], "cartesian_positions_angstrom": [[-7.694, -5.195, -14.244], [-3.233, -6.54, -14.342], [-5.998, -6.548, -14.343], [-3.02, -3.645, -14.248], [-6.211, -3.648, -14.246], [-4.611, -8.09, -14.207], [-7.702, -8.067, -14.36], [-4.612, -2.245, -14.052], [-6.276, -0.91, -13.935], [-2.955, -0.905, -13.936], [-2.95, -6.664, -12.395], [-6.285, -6.667, -12.393], [-3.004, -4.004, -12.262], [-6.232, -4.007, -12.261], [-1.538, -2.381, -12.039], [-4.619, -5.658, -11.757], [-2.952, -0.84, -11.681], [-6.282, -0.842, -11.678], [-7.696, -5.464, -11.586], [-6.146, -8.543, -10.247], [-3.088, -8.544, -10.247], [-4.617, -7.471, -10.137], [-7.696, -7.479, -10.105], [-1.54, -3.513, -10.005], [-6.007, -4.464, -9.836], [-3.229, -4.464, -9.836], [-4.618, -3.263, -9.657], [-3.065, -1.067, -8.649], [-6.17, -1.064, -8.647], [-1.538, -2.215, -8.576], [-7.695, -6.539, -8.482], [-4.618, -6.577, -8.467], [-4.619, -2.065, -8.432], [-6.129, -5.472, -8.329], [-3.106, -5.473, -8.329], [-3.069, -0.02, -6.987], [-0.009, -0.02, -6.986], [-1.539, -3.234, -6.95], [-7.696, -7.649, -6.957], [-4.618, -7.657, -6.936], [-4.616, -3.215, -6.923], [-6.157, -4.333, -6.875], [-3.077, -4.335, -6.875], [-7.696, -6.55, -5.402], [-6.156, -1.086, -5.408], [-4.618, -6.545, -5.396], [-3.079, -1.086, -5.409], [-4.618, -2.166, -5.376], [-6.157, -5.449, -5.366], [-1.539, -2.169, -5.397], [-3.078, -5.449, -5.366], [-6.157, -4.354, -3.848], [-7.696, -7.619, -3.848], [-3.079, -4.354, -3.848], [-4.618, -7.619, -3.848], [-3.079, 0.0, -3.848], [-4.618, -3.265, -3.848], [0.0, 0.0, -3.848], [-1.539, -3.265, -3.848], [-4.618, -2.177, -2.309], [-6.157, -5.442, -2.309], [-1.539, -2.177, -2.309], [-3.079, -5.442, -2.309], [-4.618, -6.531, -2.309], [-3.079, -1.088, -2.309], [-7.696, -6.531, -2.309], [-6.157, -1.088, -2.309], [-3.079, 0.0, -0.77], [-4.618, -3.265, -0.77], [0.0, 0.0, -0.77], [-1.539, -3.265, -0.77], [-3.079, -4.354, -0.77], [-4.618, -7.619, -0.77], [-6.157, -4.354, -0.77], [-7.696, -7.619, -0.77], [-4.618, -6.531, 0.77], [-3.079, -1.088, 0.77], [-7.696, -6.531, 0.77], [-6.157, -1.088, 0.77], [-1.539, -2.177, 0.77], [-3.079, -5.442, 0.77], [-4.618, -2.177, 0.77], [-6.157, -5.442, 0.77], [-3.079, -4.354, 2.309], [-4.618, -7.619, 2.309], [-6.157, -4.354, 2.309], [-7.696, -7.619, 2.309], [0.0, 0.0, 2.309], [-1.539, -3.265, 2.309], [-3.079, 0.0, 2.309], [-4.618, -3.265, 2.309], [-1.539, -2.177, 3.848], [-3.079, -5.442, 3.848], [-4.618, -2.177, 3.848], [-6.157, -5.442, 3.848], [-7.696, -6.531, 3.848], [-6.157, -1.088, 3.848], [-4.618, -6.531, 3.848], [-3.079, -1.088, 3.848], [-0.002, 0.0, 5.379], [-1.54, -3.274, 5.394], [-3.073, -0.004, 5.385], [-4.617, -3.269, 5.393], [-6.156, -4.355, 5.391], [-7.696, -7.619, 5.381], [-3.081, -4.358, 5.4], [-4.616, -7.61, 5.395], [-7.696, -6.516, 6.904], [-3.07, -1.095, 6.909], [-6.153, -1.094, 6.914], [-4.624, -6.519, 6.937], [-1.536, -2.182, 6.933], [-4.611, -2.188, 6.944], [-6.162, -5.433, 6.932], [-3.08, -5.428, 6.963], [-7.687, -7.634, 8.391], [-3.082, -8.665, 8.405], [-3.099, -0.015, 8.467], [-4.621, -7.595, 8.478], [-6.151, -4.371, 8.492], [-4.632, -3.291, 8.515], [-1.526, -3.26, 8.542], [-3.067, -4.339, 8.528], [-7.637, -6.615, 9.903], [-3.198, -1.064, 9.931], [-6.197, -1.016, 9.914], [-1.661, -1.946, 9.929], [-4.646, -2.113, 9.992], [-6.146, -5.51, 10.029], [-2.98, -5.538, 10.042], [-4.601, -6.543, 10.039], [-7.781, -7.514, 11.316], [-2.462, -5.009, 11.342], [-4.503, -7.582, 11.373], [-4.95, -2.967, 11.434], [-1.522, -2.558, 11.473], [-6.751, -4.158, 11.607], [-6.035, -0.041, 11.724], [-6.257, -1.002, 13.507], [-8.05, -5.475, 13.562], [-3.312, -1.044, 13.573], [-6.314, -4.059, 13.576], [-3.296, -6.952, 13.635], [-4.977, -8.241, 13.584], [-6.426, -6.823, 13.634], [-4.678, -2.549, 13.633], [-3.274, -3.976, 13.649], [-6.338, -3.971, 15.64], [-3.312, -1.092, 15.656], [-3.34, -6.905, 15.657], [-6.355, -6.897, 15.666], [-3.283, -3.969, 15.677], [-6.333, -1.092, 15.613], [-4.826, -5.424, 15.738], [-1.734, -2.518, 15.696], [-7.914, -8.334, 15.728], [-6.363, -3.977, 17.769], [-3.281, -1.084, 17.811], [-3.274, -6.892, 17.793], [-6.374, -6.882, 17.786], [-3.297, -3.984, 17.8], [-6.367, -1.079, 17.784], [-7.905, -5.41, 17.818], [-4.836, -2.533, 17.811], [-4.822, -8.334, 17.829], [-6.37, -3.973, 19.891], [-3.27, -1.08, 19.938], [-3.318, -6.893, 19.88], [-6.337, -6.906, 19.868], [-3.283, -3.973, 19.896], [-6.375, -1.082, 19.92], [-4.83, -5.425, 19.892], [-1.748, -2.532, 19.894], [-7.906, -8.341, 19.902], [-6.365, -3.95, 21.985], [-3.293, -1.06, 22.119], [-3.293, -6.887, 21.943], [-6.356, -6.877, 21.94], [-3.298, -3.954, 21.986], [-6.363, -1.058, 22.103], [-7.905, -5.419, 21.988], [-4.83, -2.452, 22.16], [-4.832, -8.396, 21.836]]}}, {"contact_face": "(110)", "contact_strains_percent": [3.2, 3.2], "area_angstrom2": 53.6, "formula": "C64Nb25O30Si64", "electron_barrier_eV": 0.81, "hole_barrier_eV": 1.41, "interface_energy_J_per_m2": 0.32, "rough_electron_barriers_at_the_semiconductors_upper_and_lower_faces_from_the_field_in_its_middle_eV": [1.27, 0.35], "k_mesh": [4, 4, 1], "largest_force_eV_per_angstrom": 0.09, "relaxation_settled": true, "thickest_mixed_layer_angstrom": 0.0, "contact_atoms": 55, "contact_atoms_over_3.6_angstrom_from_the_semiconductors": 32, "structure_from_the_learned_potential": {"lattice_angstrom": [[6.157, 4.354, 0.0], [-6.157, 4.354, 0.0], [-1.594, -2.238, 38.104]], "species": ["Nb", "Nb", "Nb", "Nb", "O", "O", "O", "O", "O", "O", "O", "Nb", "Nb", "Nb", "Nb", "Nb", "O", "O", "O", "O", "Si", "C", "C", "C", "C", "Si", "Si", "Si", "C", "Si", "Si", "Si", "Si", "C", "C", "C", "Si", "C", "Si", "C", "C", "Si", "C", "Si", "C", "C", "C", "C", "Si", "Si", "Si", "Si", "Si", "C", "Si", "C", "Si", "C", "Si", "C", "Si", "C", "Si", "C", "Si", "C", "Si", "C", "Si", "C", "Si", "C", "Si", "C", "Si", "C", "Si", "C", "Si", "C", "Si", "C", "Si", "C", "Si", "C", "Si", "C", "Si", "C", "Si", "C", "Si", "C", "Si", "C", "Si", "C", "Si", "C", "Si", "C", "Si", "C", "Si", "C", "Si", "C", "Si", "C", "Si", "C", "Si", "C", "Si", "C", "Si", "C", "C", "Si", "Si", "C", "C", "Si", "C", "C", "C", "Si", "Si", "C", "Si", "Si", "C", "C", "Si", "Si", "Si", "Si", "C", "C", "Si", "Si", "C", "C", "C", "C", "Si", "Si", "O", "O", "O", "O", "Nb", "Nb", "Nb", "Nb", "O", "O", "O", "O", "O", "O", "O", "Nb", "Nb", "Nb", "Nb", "O", "O", "Nb", "Nb", "O", "O", "O", "O", "Nb", "Nb", "Nb", "Nb", "O", "O", "Nb", "Nb"], "cartesian_positions_angstrom": [[-4.633, 3.81, -16.124], [-1.266, 3.811, -16.22], [1.652, 3.804, -16.141], [4.615, 3.802, -16.109], [1.611, 1.63, -16.174], [1.612, 5.979, -16.179], [-1.502, 1.631, -16.126], [-1.5, 5.985, -16.132], [-2.858, 3.828, -14.726], [0.099, 3.794, -14.772], [-0.023, 8.174, -14.673], [3.117, 5.856, -14.649], [-3.032, 6.11, -14.627], [1.593, 3.828, -13.395], [4.464, 3.822, -13.345], [-4.54, 3.824, -13.363], [-1.642, 6.031, -13.091], [1.592, 5.917, -13.06], [-1.653, 1.488, -13.053], [1.623, 1.559, -13.042], [-1.542, 2.362, -11.618], [-3.16, 3.31, -11.567], [0.009, 7.616, -11.566], [0.072, 3.277, -11.556], [3.08, 3.279, -11.521], [-1.536, 6.486, -11.477], [1.543, 6.533, -11.415], [1.538, 2.189, -11.402], [-1.539, 1.143, -10.078], [-0.023, 0.015, -10.042], [0.017, 4.312, -10.029], [-3.097, 4.326, -10.023], [3.104, 4.379, -10.017], [-1.535, 5.39, -10.01], [1.536, 5.41, -9.976], [-4.617, 5.409, -9.975], [-1.536, 2.18, -8.485], [-0.01, 7.627, -8.487], [-1.538, 6.526, -8.468], [3.088, 3.271, -8.477], [-3.08, 3.26, -8.469], [1.533, 6.537, -8.451], [0.003, 3.262, -8.462], [1.542, 2.182, -8.448], [-1.539, 1.091, -6.942], [-1.539, 5.441, -6.935], [1.538, 5.442, -6.927], [1.542, 1.086, -6.926], [-0.003, 0.002, -6.934], [-3.077, 4.351, -6.928], [3.082, 4.356, -6.929], [-0.0, 4.352, -6.926], [1.538, 6.532, -5.384], [-0.0, 3.265, -5.39], [-1.539, 6.531, -5.388], [-3.078, 3.265, -5.391], [-1.539, 2.176, -5.39], [3.079, 3.266, -5.392], [1.54, 2.178, -5.384], [-0.001, 7.621, -5.394], [-3.079, 4.354, -3.848], [1.539, 5.442, -3.848], [0.0, 0.0, -3.848], [-1.539, 5.442, -3.848], [0.0, 4.354, -3.848], [-1.539, 1.088, -3.848], [3.079, 4.354, -3.848], [1.539, 1.088, -3.848], [-1.539, 6.531, -2.309], [-3.079, 3.265, -2.309], [1.539, 2.177, -2.309], [0.0, 7.619, -2.309], [1.539, 6.531, -2.309], [0.0, 3.265, -2.309], [-1.539, 2.177, -2.309], [3.079, 3.265, -2.309], [-6.157, 4.354, -0.77], [-1.539, 5.442, -0.77], [3.079, 4.354, -0.77], [1.539, 1.088, -0.77], [-3.079, 4.354, -0.77], [1.539, 5.442, -0.77], [0.0, 4.354, -0.77], [-1.539, 1.088, -0.77], [1.539, 2.177, 0.77], [0.0, 7.619, 0.77], [-1.539, 2.177, 0.77], [3.079, 3.265, 0.77], [-1.539, 6.531, 0.77], [-3.079, 3.265, 0.77], [1.539, 6.531, 0.77], [0.0, 3.265, 0.77], [3.079, 4.354, 2.309], [1.539, 1.088, 2.309], [0.0, 4.354, 2.309], [-1.539, 1.088, 2.309], [-6.157, 4.354, 2.309], [-1.539, 5.442, 2.309], [-3.079, 4.354, 2.309], [1.539, 5.442, 2.309], [-1.539, 2.177, 3.848], [3.079, 3.265, 3.848], [1.539, 6.531, 3.848], [0.0, 3.265, 3.848], [1.539, 2.177, 3.848], [0.0, 7.619, 3.848], [-1.539, 6.531, 3.848], [-3.079, 3.265, 3.848], [-0.0, 4.355, 5.392], [-1.54, 1.086, 5.379], [-3.078, 4.355, 5.392], [1.539, 5.443, 5.387], [3.078, 4.351, 5.396], [-4.618, 5.443, 5.387], [0.0, -0.002, 5.396], [-1.539, 5.445, 5.391], [-1.539, 2.17, 6.924], [-3.076, 3.264, 6.924], [-0.003, 3.264, 6.925], [1.541, 2.175, 6.938], [1.538, 6.529, 6.938], [3.076, 3.265, 6.937], [0.003, 7.619, 6.937], [-1.539, 6.532, 6.946], [-1.54, 1.076, 8.432], [1.55, 1.09, 8.469], [1.528, 5.443, 8.469], [-3.076, 4.352, 8.468], [-0.002, 4.351, 8.468], [-1.539, 5.455, 8.493], [3.074, 4.357, 8.491], [0.004, 0.004, 8.491], [-3.079, 3.192, 9.971], [0.0, 3.192, 9.972], [-1.54, 2.117, 10.018], [1.493, 6.513, 10.054], [1.585, 2.159, 10.055], [-1.539, 6.595, 10.056], [0.009, 7.661, 10.056], [3.069, 3.306, 10.056], [-3.063, 4.293, 11.424], [-0.014, 4.294, 11.424], [-1.54, 1.104, 11.484], [-1.538, 5.445, 11.52], [1.442, 5.417, 11.543], [-4.52, 5.416, 11.544], [3.079, 4.536, 11.593], [-0.001, 0.184, 11.594], [3.195, 3.616, 13.033], [-0.119, 7.973, 13.036], [-2.952, 3.816, 13.063], [-0.127, 3.817, 13.065], [-0.04, 5.967, 13.348], [-3.039, 5.963, 13.348], [-1.539, 3.854, 14.518], [4.615, 3.645, 14.586], [1.591, 1.562, 14.738], [1.488, 5.914, 14.734], [-1.552, 1.583, 14.846], [-0.017, 3.738, 16.099], [-3.071, 3.743, 16.102], [3.091, 3.756, 16.108], [-0.024, 8.11, 16.108], [-0.08, 5.918, 16.074], [-3.002, 5.914, 16.074], [0.164, 1.578, 16.144], [2.901, 5.934, 16.152], [-1.529, 5.915, 17.637], [-1.568, 1.571, 17.554], [-4.626, 3.752, 17.564], [1.534, 3.726, 17.562], [-0.016, 8.097, 19.028], [-0.012, 3.749, 19.027], [3.068, 3.74, 19.035], [-3.092, 3.748, 19.036], [0.034, 5.923, 19.059], [-0.015, 1.57, 18.962], [-3.107, 5.923, 19.012], [3.071, 5.923, 19.026], [1.538, 1.563, 20.454], [1.537, 5.92, 20.545], [4.61, 3.73, 20.502], [-1.546, 3.752, 20.5]]}, "structure_relaxed_in_r2scan": {"lattice_angstrom": [[6.157, 4.354, 0.0], [-6.157, 4.354, 0.0], [-1.617, -2.217, 38.041]], "species": ["Nb", "Nb", "Nb", "Nb", "O", "O", "O", "O", "O", "O", "O", "Nb", "Nb", "Nb", "Nb", "Nb", "O", "O", "O", "O", "Si", "C", "C", "C", "C", "Si", "Si", "Si", "C", "Si", "Si", "Si", "Si", "C", "C", "C", "Si", "C", "Si", "C", "C", "Si", "C", "Si", "C", "C", "C", "C", "Si", "Si", "Si", "Si", "Si", "C", "Si", "C", "Si", "C", "Si", "C", "Si", "C", "Si", "C", "Si", "C", "Si", "C", "Si", "C", "Si", "C", "Si", "C", "Si", "C", "Si", "C", "Si", "C", "Si", "C", "Si", "C", "Si", "C", "Si", "C", "Si", "C", "Si", "C", "Si", "C", "Si", "C", "Si", "C", "Si", "C", "Si", "C", "Si", "C", "Si", "C", "Si", "C", "Si", "C", "Si", "C", "Si", "C", "Si", "C", "Si", "C", "C", "Si", "Si", "C", "C", "Si", "C", "C", "C", "Si", "Si", "C", "Si", "Si", "C", "C", "Si", "Si", "Si", "Si", "C", "C", "Si", "Si", "C", "C", "C", "C", "Si", "Si", "O", "O", "O", "O", "Nb", "Nb", "Nb", "Nb", "O", "O", "O", "O", "O", "O", "O", "Nb", "Nb", "Nb", "Nb", "O", "O", "Nb", "Nb", "O", "O", "O", "O", "Nb", "Nb", "Nb", "Nb", "O", "O", "Nb", "Nb"], "cartesian_positions_angstrom": [[-4.557, 3.787, -16.03], [-1.226, 3.787, -16.198], [1.697, 3.783, -16.114], [4.627, 3.79, -16.101], [1.637, 1.624, -16.166], [1.648, 5.952, -16.173], [-1.461, 1.622, -16.075], [-1.453, 5.962, -16.08], [-2.799, 3.812, -14.721], [0.142, 3.78, -14.765], [-0.011, 8.131, -14.673], [3.13, 5.85, -14.64], [-3.0, 6.061, -14.629], [1.602, 3.827, -13.358], [4.514, 3.818, -13.324], [-4.535, 3.828, -13.374], [-1.636, 6.014, -13.091], [1.618, 5.9, -13.035], [-1.652, 1.485, -13.055], [1.652, 1.54, -13.012], [-1.544, 2.358, -11.606], [-3.154, 3.302, -11.556], [0.004, 7.62, -11.566], [0.065, 3.272, -11.552], [3.077, 3.292, -11.546], [-1.533, 6.498, -11.47], [1.534, 6.552, -11.402], [1.538, 2.202, -11.389], [-1.54, 1.14, -10.085], [-0.022, 0.018, -10.04], [0.013, 4.316, -10.028], [-3.092, 4.33, -10.022], [3.1, 4.383, -10.022], [-1.537, 5.4, -10.009], [1.532, 5.413, -9.982], [-4.611, 5.414, -9.976], [-1.535, 2.179, -8.485], [-0.006, 7.628, -8.485], [-1.536, 6.53, -8.463], [3.088, 3.27, -8.483], [-3.077, 3.262, -8.47], [1.537, 6.538, -8.45], [0.003, 3.264, -8.459], [1.542, 2.184, -8.445], [-1.536, 1.089, -6.942], [-1.54, 5.44, -6.932], [1.54, 5.443, -6.926], [1.543, 1.088, -6.923], [-0.001, 0.0, -6.932], [-3.077, 4.349, -6.929], [3.084, 4.355, -6.933], [0.001, 4.354, -6.926], [1.541, 6.533, -5.382], [-0.001, 3.267, -5.392], [-1.539, 6.53, -5.386], [-3.074, 3.266, -5.392], [-1.537, 2.175, -5.389], [3.081, 3.268, -5.396], [1.54, 2.18, -5.38], [-0.0, 7.62, -5.394], [-3.079, 4.354, -3.848], [1.539, 5.442, -3.848], [0.0, 0.0, -3.848], [-1.539, 5.442, -3.848], [0.0, 4.354, -3.848], [-1.539, 1.088, -3.848], [3.079, 4.354, -3.848], [1.539, 1.088, -3.848], [-1.539, 6.531, -2.309], [-3.079, 3.265, -2.309], [1.539, 2.177, -2.309], [0.0, 7.619, -2.309], [1.539, 6.531, -2.309], [0.0, 3.265, -2.309], [-1.539, 2.177, -2.309], [3.079, 3.265, -2.309], [-6.157, 4.354, -0.77], [-1.539, 5.442, -0.77], [3.079, 4.354, -0.77], [1.539, 1.088, -0.77], [-3.079, 4.354, -0.77], [1.539, 5.442, -0.77], [0.0, 4.354, -0.77], [-1.539, 1.088, -0.77], [1.539, 2.177, 0.77], [0.0, 7.619, 0.77], [-1.539, 2.177, 0.77], [3.079, 3.265, 0.77], [-1.539, 6.531, 0.77], [-3.079, 3.265, 0.77], [1.539, 6.531, 0.77], [0.0, 3.265, 0.77], [3.079, 4.354, 2.309], [1.539, 1.088, 2.309], [0.0, 4.354, 2.309], [-1.539, 1.088, 2.309], [-6.157, 4.354, 2.309], [-1.539, 5.442, 2.309], [-3.079, 4.354, 2.309], [1.539, 5.442, 2.309], [-1.539, 2.177, 3.848], [3.079, 3.265, 3.848], [1.539, 6.531, 3.848], [0.0, 3.265, 3.848], [1.539, 2.177, 3.848], [0.0, 7.619, 3.848], [-1.539, 6.531, 3.848], [-3.079, 3.265, 3.848], [0.0, 4.358, 5.389], [-1.539, 1.087, 5.379], [-3.078, 4.358, 5.389], [1.542, 5.444, 5.386], [3.079, 4.352, 5.395], [-4.62, 5.444, 5.387], [0.0, -0.002, 5.395], [-1.539, 5.448, 5.391], [-1.539, 2.175, 6.919], [-3.077, 3.268, 6.924], [-0.002, 3.268, 6.924], [1.539, 2.177, 6.934], [1.539, 6.531, 6.933], [3.074, 3.266, 6.938], [0.004, 7.619, 6.938], [-1.54, 6.535, 6.942], [-1.54, 1.075, 8.431], [1.549, 1.097, 8.469], [1.53, 5.451, 8.468], [-3.077, 4.36, 8.461], [-0.001, 4.36, 8.461], [-1.539, 5.46, 8.493], [3.071, 4.36, 8.483], [0.008, 0.006, 8.483], [-3.074, 3.204, 9.974], [-0.005, 3.205, 9.975], [-1.539, 2.135, 9.986], [1.503, 6.516, 10.046], [1.574, 2.163, 10.047], [-1.539, 6.592, 10.044], [0.009, 7.658, 10.059], [3.07, 3.305, 10.059], [-3.061, 4.312, 11.412], [-0.02, 4.314, 11.413], [-1.539, 1.073, 11.444], [-1.54, 5.465, 11.539], [1.447, 5.42, 11.543], [-4.527, 5.42, 11.543], [3.056, 4.513, 11.57], [0.022, 0.159, 11.571], [3.204, 3.614, 13.03], [-0.127, 7.968, 13.033], [-2.945, 3.823, 13.069], [-0.136, 3.824, 13.072], [-0.014, 5.966, 13.315], [-3.061, 5.966, 13.31], [-1.541, 3.852, 14.514], [4.616, 3.626, 14.559], [1.591, 1.545, 14.734], [1.499, 5.899, 14.726], [-1.558, 1.6, 14.815], [-0.016, 3.734, 16.085], [-3.067, 3.736, 16.093], [3.094, 3.767, 16.096], [-0.018, 8.122, 16.087], [-0.07, 5.925, 16.086], [-2.997, 5.925, 16.084], [0.162, 1.579, 16.1], [2.908, 5.934, 16.112], [-1.519, 5.917, 17.602], [-1.558, 1.567, 17.524], [-4.62, 3.755, 17.522], [1.536, 3.717, 17.522], [0.008, 8.107, 19.012], [0.015, 3.746, 19.013], [3.082, 3.748, 18.996], [-3.074, 3.748, 18.99], [0.031, 5.929, 19.074], [-0.018, 1.573, 18.932], [-3.054, 5.929, 19.032], [3.095, 5.927, 18.998], [1.535, 1.564, 20.408], [1.567, 5.928, 20.49], [4.614, 3.742, 20.473], [-1.546, 3.748, 20.464]]}}], "notes_on_the_results": {"notes": ["the search could add or remove atoms at the chemical potentials given, as if from a reservoir, and the interface energy includes what that gained; had the two crystals been their only source, with pure elements left over, the same cells would give 2.55 J/m², or less if those elements reacted in turn"]}, "run_times": ["structure search with the learned potential PET-MAD, 2 runs (183 atoms): 782 to 1,191 s each on 16 vCPUs (AMD EPYC).", "r²SCAN relaxation in our DFT code, 2 runs (183 atoms): 369 to 460 s each on 16 vCPUs (Intel Xeon).", "r²SCAN single point in our DFT code (183 atoms): 1,013 s on 16 vCPUs (Intel Xeon).", "r²SCAN single point in our DFT code (183 atoms): 173 s on 16 vCPUs (Intel Xeon)."]}